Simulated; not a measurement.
{"formula": "YScRu", "space_group": "P-62m", "property": "Bader charges", "method": {"name": "r²SCAN, with Bader's analysis of the density", "program": "our DFT code", "known_error": "In our tests on over 100 crystals, our DFT code's and VASP's mean charges of an element differed by 0.01 e in the median, and by about 0.3 e at most, in perchlorates, where our DFT code's match a calculation with all the electrons."}, "notes": ["Sites are numbered by element in the order of the structure's list, and are given only where an element's atoms differ by 0.05 e or more.", "A Bader charge is not an oxidation state: in a salt it's usually smaller, and in an alloy it also counts how the atoms share the space.", "Our own script averages the atoms' charges, and gives any maximum of the density on a bond between two like atoms of a non-metal or metalloid to those atoms.", "Electrons between the atoms, as in an electride, count as an atom's unless the density has a maximum there."], "structure": {"cell": {"a": 7.342, "c": 4.139}, "sites": [["Y", "3f", 0.4167, 0, 0], ["Sc", "3g", 0.7503, 0, 0.5], ["Ru", "1a", 0, 0, 0], ["Ru", "2d", "1/3", "2/3", 0.5]], "relaxed_in": "r²SCAN", "starting_structure": "a calculated one from the Alexandria database"}, "values": {"mean_charges_e": {"Y": 1.47, "Sc": 1.29, "Ru": -2.76}, "charges_of_unlike_sites_e": {"Ru1": -3.12, "Ru2": -2.58}, "mean_basin_volumes_Å3": {"Y": 16.8, "Sc": 12.8, "Ru": 34.9}}, "ground_state": {"method": "r²SCAN", "program": "our DFT code", "energy_above_hull_meV_per_atom": 44, "magnetic_order": "none"}, "run_times": {"this_property": ["Our DFT code, r²SCAN single point with Bader charges (9 atoms, 588 k-points): 27 s on 4 vCPUs (AMD EPYC)."]}}